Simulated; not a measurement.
{"formula": "Ba3Ni7B2", "space_group": "R-3m", "property": "optical response and colour of a metal", "method": {"name": "r²SCAN", "program": "dft", "known_error": "In our tests on 21 metals, its reflectance near 633 nm missed the measured one by 4 percentage points in the median, but by 19 to 28 in copper, TiN and AuAl₂, and in an earlier test by 38 in VN."}, "notes": ["The spectrum is that of independent particles, without local fields or spin–orbit coupling. The free electrons' damping isn't calculated, but taken as 0.1 eV. The transitions between bands are smeared by 0.1 eV, and their lifetimes, which would smooth peaks and dips, are left out.", "A reflectance is a flat surface's at normal incidence, and the colour is that of its mirror reflection in daylight. They and ε are means over polarisations. The film is free-standing and has that mean ε, and the sunlight is AM1.5G. The sphere is far smaller than the wavelength, and a value for a range is a mean over photon energy.", "The lowest plasmon is taken as the first energy at which ε₁ rises through zero with an ε₂ under 2, or under 5 if that zero is sharp. The strongest peak of energy loss can lie far higher. Over 8 eV ε₁ often grazes zero, so the plasmon can be many eV wide, and another zero could have counted. Its energy hasn't been tested against measurement."], "values": {"unscreened_plasma_energy_of_free_electrons_eV": 2.45, "least_unscreened_plasma_energy_over_polarisations_eV": 2.08, "polarisation_of_plasmon_and_onset": "along c", "lowest_plasmon_eV": 9.81, "interband_onset_eV": null, "reflectance_percent": {"450 nm": 50, "550 nm": 51, "633 nm": 51, "650 nm": 51}, "permittivity_at_633_nm": {"ε1": 2.5, "ε2": 20}, "interband_ε2": {"0.5 eV": 69, "0.75 eV": 36, "1 eV": 25, "1.25 eV": 21, "1.5 eV": 23, "2 eV": 20, "3 eV": 14, "5 eV": 6.8}, "colour_CIELAB": {"L*": 77, "a*": 0, "b*": 1, "C*": 1}, "sunlight_absorbed_by_an_opaque_piece_percent": 46, "daylight_through_a_10_nm_film_percent": 25, "width_of_hyperbolic_range_eV": 0.0, "absorption_of_a_small_sphere_in_water_um2_per_um3": {"400 to 700 nm": 15, "700 to 1350 nm": 5.7}, "mean_interband_ε2_from_800_to_2500_nm": 31}, "structure": {"cell": {"a": 5.411, "c": 22.17}, "sites": [["Ba", "3a", 0, 0, 0], ["Ba", "6c", 0, 0, 0.1455], ["Ni", "3b", 0, 0, 0.5], ["Ni", "18h", 0.1577, 0.8423, 0.3929], ["B", "6c", 0, 0, 0.3279]], "relaxed_in": "r²SCAN", "starting_structure": "a calculated one from the Alexandria database"}, "ground_state": {"method": "r²SCAN", "program": "dft", "energy_above_hull_meV_per_atom": 144, "magnetic_order": "none"}, "notes_on_the_results": {"notes": ["The free electrons' plasma energy is 2.45 eV (2.1 across c and 3.1 along c). The plasmon is given for light polarised along c, where the crystal conducts best. That polarisation's ε₁ first rises through zero at 1.37 eV, but with an ε₂ of 15 that is too damped to count as a plasmon. The lowest zero that is sharp, or has little loss, is the plasmon at 9.81 eV.", "For light polarised along c, the ε₂ of the transitions between bands is already over 1 at 0.3 eV, the lowest energy that is looked at, so no onset is given. A clear window, in which it stays under 1 just above the plasmon, is looked for only where the plasmon lies under 5 eV.", "At 633 nm, depending on the polarisation, it reflects 55% across c and 45% along c, a contrast of 10 points.", "The absorption of a small sphere of it in water has no strong, clear peak between 0.5 and 5 eV, but rises to 72 μm² per μm³ by 5 eV. The sphere's plasmon needs ε₁ near −3.5 and a small ε₂.", "From 2.05 eV to 2.99 eV, ε₁ is negative for one polarisation and positive for another, and that is the widest of several such stretches. But to count as hyperbolic it has to be larger in size than ε₂ in both, and no such range is 0.05 eV wide. Within that stretch it comes nearest at 2.75 eV, where ε is −1.7 + 15i across c and 1.9 + 17i along c."]}, "run_times": {"this_property": ["r²SCAN single point with independent-particle optics (12 atoms, 320 k-points, 189 bands, k·p interpolation between the k-points): 2.9 min on 4 vCPUs (Intel Xeon)."]}}